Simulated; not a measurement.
{"formula": "Re2O4Cl5", "space_group": "P-1", "property": "band gap", "method": {"name": "HSE06, without phonons or spin–orbit coupling", "program": "dft"}, "notes": ["Whether the gap is direct is judged in the zone of the magnetic cell, which is twice as large as the crystal's primitive cell and folds its bands.", "Spin–orbit coupling, which is left out, may change this gap.", "An atomic sphere holds only a third to three quarters of a 4d or 5d ion's spin.", "The remaining notes are on the crystal's structure and ground state.", "r²SCAN+rVV10 can choose the wrong magnetic order, or give one to a crystal that really has none."], "structure": {"cell": {"a": 5.409, "b": 8.745, "c": 10.932, "alpha": 67.88, "beta": 79.45, "gamma": 78.21}, "sites": [["Re", "2i", 0.1594, 0.1048, 0.1915], ["Re", "2i", 0.2954, 0.598, 0.645], ["O", "2i", 0.0329, 0.5622, 0.6036], ["O", "2i", 0.2086, 0.7525, 0.713], ["O", "2i", 0.4177, 0.0107, 0.1262], ["O", "2i", 0.5006, 0.6645, 0.5056], ["Cl", "2i", 0.0666, 0.1125, 0.7019], ["Cl", "2i", 0.0944, 0.8037, 0.9754], ["Cl", "2i", 0.2596, 0.3713, 0.1158], ["Cl", "2i", 0.2797, 0.067, 0.3918], ["Cl", "2i", 0.4705, 0.3664, 0.7886]], "relaxed_in": "r²SCAN+rVV10", "starting_structure": "a calculated one from the Materials Project"}, "values": {"band_gap_eV": 2.27, "gap_type": "indirect, but nearly direct", "least_direct_gap_eV": 2.29, "band_gap_with_spin_orbit_eV": null, "sizes_of_the_largest_moments_within_atomic_spheres_μB": {"Re": 0.31}}, "ground_state": {"method": "r²SCAN+rVV10", "program": "dft", "energy_above_hull_meV_per_atom": 4, "band_gap_eV": 1.26, "band_gap_with_spin_orbit_eV": 1.19, "magnetic_order": "antiferromagnetic"}, "notes_on_the_results": {"notes": ["HSE06 with spin–orbit coupling isn't set up here for magnets. The change that the coupling makes in r²SCAN+rVV10 would leave a gap of 2.20 eV, but what it does to this partly filled shell there needn't hold in HSE06."]}, "run_times": {"this_property": ["HSE06 single point with band energies (44 atoms, 6 k-points, bands at 8 k-points, spin-polarised): 2.6 min on 32 vCPUs (Intel Xeon)."]}}